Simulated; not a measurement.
{"series": "A molecule breaks one of a surface atom's bonds (the etchant: H₂O; the surface: Si₀.₅Ge₀.₅(100)-(2×1), with one H on each dimer atom; the site: 6; the bond: to *Si (a back bond); the atom's end groups: (OH)₂; the atom's bonds to the solid: 2; the earlier steps: 1 × H₂O)", "what_changes": "the proton's relay", "about": "These values are gathered from the members' own records, and the series may have further members that aren't given here. A pair of members is compared in the methods that have both. The methods disagree on it if two put it in opposite orders, each by more than any stated margin, and it's otherwise too close to tell if one is within that margin. Signs are counted likewise. A percentage is null where the mean size is within the margin. Agreement between methods doesn't show that they're right.", "quantities": [{"quantity": "the barrier from the lowest earlier minimum on the surface to the saddle, in eV", "methods_and_checks": ["Plane-wave PAW DFT on slabs in VASP 6.6.1, with no zero-point terms. A learned potential proposed the structures, r²SCAN+rVV10 converged them, and any other method is a single point on those. Where 17 saddles from the same search were set against experiments, mostly for small molecules on silicon and metals, r²SCAN+rVV10's energy from the gas was off by 0.38 eV on average (70% of their mean size), and too low in 16. Against seven measured activation energies of eliminations from silanes, halodisilanes and germanes in the gas, r²SCAN+rVV10 with zero-point terms was off by 0.18 eV on average (8%), and missed our mark on the changes between like reactions (0.28 eV off, or about 100% of their mean size). On those molecules ωB97M-V (7%) and CCSD(T) (5%) met our marks. The highest step of one atom's removal didn't predict the measured activation energies of eight whole etches of Si and SiO₂, and missed our mark. Three of those, all by halogens or their atoms, had a stage for which no path to a stable product was found, and the other five were off by 0.8 eV on average (about 80%). These checks, and any counts of repeated searches, are from calculations in our DFT code, another code. The quickest 26 of 28 steps that were searched afresh in both codes had the same sort of outcome, though in one a search found only a part of the path. Their r²SCAN+rVV10 barriers and other energies differed by a mean 0.018 eV (under 2%), and by at most 0.05 eV but for two reaction energies (0.13 and 0.28 eV), whose searches probably found different products. The other 2 weren't compared. RPBE has no dispersion term, so can put a state that dispersion binds, as it does a large adsorbed molecule, far too high. The methods' agreement is therefore also counted without it. A value “on a cluster” is a hybrid's on the slab, corrected to the named method on a cluster that is cut from it, and so isn't independent of that hybrid's."], "members": [{"member": "H₂O", "note": "Its own record lists a doubt.", "r²SCAN+rVV10": 1.46, "HSE06-D3(BJ)": 1.53, "rev-vdW-DF2": 1.49, "RPBE": 1.86, "ωB97M-V on a cluster": 1.5}, {"member": "none", "note": "Its own record lists a doubt.", "r²SCAN+rVV10": 1.3, "CCSD(T) on a cluster": 1.42, "HSE06-D3(BJ)": 1.31, "rev-vdW-DF2": 1.28, "RPBE": 1.42, "ωB97M-V on a cluster": 1.32}], "agreement": {"margin": 0.03, "all methods but RPBE and ωB97M-V on a cluster and CCSD(T) on a cluster": {"on_each_member's_sign": {"agree": 2, "disagree": 0}, "on_each_pair's_order": {"agree": 1, "disagree": 0}}, "all methods": {"on_each_member's_sign": {"agree": 2, "disagree": 0}, "on_each_pair's_order": {"agree": 1, "disagree": 0}}, "HSE06-D3(BJ) against r²SCAN+rVV10": {"on_each_member's_sign": {"agree": 2, "disagree": 0}, "on_each_pair's_order": {"agree": 1, "disagree": 0}, "mean_difference": 0.04, "mean_absolute_difference_as_percent_of_the_mean_size": 2.9, "mean_absolute_difference_in_changes_between_members_as_percent_of_their_mean_size": 37.5}, "rev-vdW-DF2 against r²SCAN+rVV10": {"on_each_member's_sign": {"agree": 2, "disagree": 0}, "on_each_pair's_order": {"agree": 1, "disagree": 0}, "mean_difference": 0.005, "mean_absolute_difference_as_percent_of_the_mean_size": 1.8, "mean_absolute_difference_in_changes_between_members_as_percent_of_their_mean_size": 31.3}, "RPBE against r²SCAN+rVV10": {"on_each_member's_sign": {"agree": 2, "disagree": 0}, "on_each_pair's_order": {"agree": 1, "disagree": 0}, "mean_difference": 0.26, "mean_absolute_difference_as_percent_of_the_mean_size": 18.8, "mean_absolute_difference_in_changes_between_members_as_percent_of_their_mean_size": 175.0}, "ωB97M-V on a cluster against r²SCAN+rVV10": {"on_each_member's_sign": {"agree": 2, "disagree": 0}, "on_each_pair's_order": {"agree": 1, "disagree": 0}, "mean_difference": 0.03, "mean_absolute_difference_as_percent_of_the_mean_size": 2.2, "mean_absolute_difference_in_changes_between_members_as_percent_of_their_mean_size": 12.5}}}, {"quantity": "the largest rise on the whole way from the reactants to the products, any desorption included, in eV", "methods_and_checks": ["Plane-wave PAW DFT on slabs in VASP 6.6.1, with no zero-point terms. A learned potential proposed the structures, r²SCAN+rVV10 converged them, and any other method is a single point on those. Where 17 saddles from the same search were set against experiments, mostly for small molecules on silicon and metals, r²SCAN+rVV10's energy from the gas was off by 0.38 eV on average (70% of their mean size), and too low in 16. Against seven measured activation energies of eliminations from silanes, halodisilanes and germanes in the gas, r²SCAN+rVV10 with zero-point terms was off by 0.18 eV on average (8%), and missed our mark on the changes between like reactions (0.28 eV off, or about 100% of their mean size). On those molecules ωB97M-V (7%) and CCSD(T) (5%) met our marks. The highest step of one atom's removal didn't predict the measured activation energies of eight whole etches of Si and SiO₂, and missed our mark. Three of those, all by halogens or their atoms, had a stage for which no path to a stable product was found, and the other five were off by 0.8 eV on average (about 80%). These checks, and any counts of repeated searches, are from calculations in our DFT code, another code. The quickest 26 of 28 steps that were searched afresh in both codes had the same sort of outcome, though in one a search found only a part of the path. Their r²SCAN+rVV10 barriers and other energies differed by a mean 0.018 eV (under 2%), and by at most 0.05 eV but for two reaction energies (0.13 and 0.28 eV), whose searches probably found different products. The other 2 weren't compared. RPBE has no dispersion term, so can put a state that dispersion binds, as it does a large adsorbed molecule, far too high. The methods' agreement is therefore also counted without it. A value “on a cluster” is a hybrid's on the slab, corrected to the named method on a cluster that is cut from it, and so isn't independent of that hybrid's."], "members": [{"member": "H₂O", "note": "Its own record lists a doubt.", "r²SCAN+rVV10": 1.46, "HSE06-D3(BJ)": 1.53, "rev-vdW-DF2": 1.49, "RPBE": 1.86, "ωB97M-V on a cluster": 1.5}, {"member": "none", "note": "Its own record lists a doubt.", "r²SCAN+rVV10": 1.3, "CCSD(T) on a cluster": 1.42, "HSE06-D3(BJ)": 1.31, "rev-vdW-DF2": 1.28, "RPBE": 1.42, "ωB97M-V on a cluster": 1.32}], "agreement": {"margin": 0.03, "all methods but RPBE and ωB97M-V on a cluster and CCSD(T) on a cluster": {"on_each_member's_sign": {"agree": 2, "disagree": 0}, "on_each_pair's_order": {"agree": 1, "disagree": 0}}, "all methods": {"on_each_member's_sign": {"agree": 2, "disagree": 0}, "on_each_pair's_order": {"agree": 1, "disagree": 0}}, "HSE06-D3(BJ) against r²SCAN+rVV10": {"on_each_member's_sign": {"agree": 2, "disagree": 0}, "on_each_pair's_order": {"agree": 1, "disagree": 0}, "mean_difference": 0.04, "mean_absolute_difference_as_percent_of_the_mean_size": 2.9, "mean_absolute_difference_in_changes_between_members_as_percent_of_their_mean_size": 37.5}, "rev-vdW-DF2 against r²SCAN+rVV10": {"on_each_member's_sign": {"agree": 2, "disagree": 0}, "on_each_pair's_order": {"agree": 1, "disagree": 0}, "mean_difference": 0.005, "mean_absolute_difference_as_percent_of_the_mean_size": 1.8, "mean_absolute_difference_in_changes_between_members_as_percent_of_their_mean_size": 31.3}, "RPBE against r²SCAN+rVV10": {"on_each_member's_sign": {"agree": 2, "disagree": 0}, "on_each_pair's_order": {"agree": 1, "disagree": 0}, "mean_difference": 0.26, "mean_absolute_difference_as_percent_of_the_mean_size": 18.8, "mean_absolute_difference_in_changes_between_members_as_percent_of_their_mean_size": 175.0}, "ωB97M-V on a cluster against r²SCAN+rVV10": {"on_each_member's_sign": {"agree": 2, "disagree": 0}, "on_each_pair's_order": {"agree": 1, "disagree": 0}, "mean_difference": 0.03, "mean_absolute_difference_as_percent_of_the_mean_size": 2.2, "mean_absolute_difference_in_changes_between_members_as_percent_of_their_mean_size": 12.5}}}, {"quantity": "the saddle's energy from the gas, in eV", "methods_and_checks": ["Plane-wave PAW DFT on slabs in VASP 6.6.1, with no zero-point terms. A learned potential proposed the structures, r²SCAN+rVV10 converged them, and any other method is a single point on those. Where 17 saddles from the same search were set against experiments, mostly for small molecules on silicon and metals, r²SCAN+rVV10's energy from the gas was off by 0.38 eV on average (70% of their mean size), and too low in 16. Against seven measured activation energies of eliminations from silanes, halodisilanes and germanes in the gas, r²SCAN+rVV10 with zero-point terms was off by 0.18 eV on average (8%), and missed our mark on the changes between like reactions (0.28 eV off, or about 100% of their mean size). On those molecules ωB97M-V (7%) and CCSD(T) (5%) met our marks. The highest step of one atom's removal didn't predict the measured activation energies of eight whole etches of Si and SiO₂, and missed our mark. Three of those, all by halogens or their atoms, had a stage for which no path to a stable product was found, and the other five were off by 0.8 eV on average (about 80%). These checks, and any counts of repeated searches, are from calculations in our DFT code, another code. The quickest 26 of 28 steps that were searched afresh in both codes had the same sort of outcome, though in one a search found only a part of the path. Their r²SCAN+rVV10 barriers and other energies differed by a mean 0.018 eV (under 2%), and by at most 0.05 eV but for two reaction energies (0.13 and 0.28 eV), whose searches probably found different products. The other 2 weren't compared. RPBE has no dispersion term, so can put a state that dispersion binds, as it does a large adsorbed molecule, far too high. The methods' agreement is therefore also counted without it. A value “on a cluster” is a hybrid's on the slab, corrected to the named method on a cluster that is cut from it, and so isn't independent of that hybrid's."], "members": [{"member": "H₂O", "note": "Its own record lists a doubt.", "r²SCAN+rVV10": 0.35, "HSE06-D3(BJ)": 0.49, "rev-vdW-DF2": 0.44, "RPBE": 1.41, "ωB97M-V on a cluster": 0.5}, {"member": "none", "note": "Its own record lists a doubt.", "r²SCAN+rVV10": 0.78, "CCSD(T) on a cluster": 0.94, "HSE06-D3(BJ)": 0.81, "rev-vdW-DF2": 0.79, "RPBE": 1.27, "ωB97M-V on a cluster": 0.82}], "agreement": {"margin": 0.03, "all methods but RPBE and ωB97M-V on a cluster and CCSD(T) on a cluster": {"on_each_member's_sign": {"agree": 2, "disagree": 0}, "on_each_pair's_order": {"agree": 1, "disagree": 0}}, "all methods": {"on_each_member's_sign": {"agree": 2, "disagree": 0}, "on_each_pair's_order": {"agree": 0, "disagree": 1}}, "HSE06-D3(BJ) against r²SCAN+rVV10": {"on_each_member's_sign": {"agree": 2, "disagree": 0}, "on_each_pair's_order": {"agree": 1, "disagree": 0}, "mean_difference": 0.085, "mean_absolute_difference_as_percent_of_the_mean_size": 15.0, "mean_absolute_difference_in_changes_between_members_as_percent_of_their_mean_size": 25.6}, "rev-vdW-DF2 against r²SCAN+rVV10": {"on_each_member's_sign": {"agree": 2, "disagree": 0}, "on_each_pair's_order": {"agree": 1, "disagree": 0}, "mean_difference": 0.05, "mean_absolute_difference_as_percent_of_the_mean_size": 8.8, "mean_absolute_difference_in_changes_between_members_as_percent_of_their_mean_size": 18.6}, "RPBE against r²SCAN+rVV10": {"on_each_member's_sign": {"agree": 2, "disagree": 0}, "on_each_pair's_order": {"agree": 0, "disagree": 1}, "mean_difference": 0.775, "mean_absolute_difference_as_percent_of_the_mean_size": 137.2, "mean_absolute_difference_in_changes_between_members_as_percent_of_their_mean_size": 132.6}, "ωB97M-V on a cluster against r²SCAN+rVV10": {"on_each_member's_sign": {"agree": 2, "disagree": 0}, "on_each_pair's_order": {"agree": 1, "disagree": 0}, "mean_difference": 0.095, "mean_absolute_difference_as_percent_of_the_mean_size": 16.8, "mean_absolute_difference_in_changes_between_members_as_percent_of_their_mean_size": 25.6}}}, {"quantity": "the adsorption energy, in eV", "methods_and_checks": ["Plane-wave PAW DFT on slabs in VASP 6.6.1, with no zero-point terms. A learned potential proposed the structures, r²SCAN+rVV10 converged them, and any other method is a single point on those. Where 17 saddles from the same search were set against experiments, mostly for small molecules on silicon and metals, r²SCAN+rVV10's energy from the gas was off by 0.38 eV on average (70% of their mean size), and too low in 16. Against seven measured activation energies of eliminations from silanes, halodisilanes and germanes in the gas, r²SCAN+rVV10 with zero-point terms was off by 0.18 eV on average (8%), and missed our mark on the changes between like reactions (0.28 eV off, or about 100% of their mean size). On those molecules ωB97M-V (7%) and CCSD(T) (5%) met our marks. The highest step of one atom's removal didn't predict the measured activation energies of eight whole etches of Si and SiO₂, and missed our mark. Three of those, all by halogens or their atoms, had a stage for which no path to a stable product was found, and the other five were off by 0.8 eV on average (about 80%). These checks, and any counts of repeated searches, are from calculations in our DFT code, another code. The quickest 26 of 28 steps that were searched afresh in both codes had the same sort of outcome, though in one a search found only a part of the path. Their r²SCAN+rVV10 barriers and other energies differed by a mean 0.018 eV (under 2%), and by at most 0.05 eV but for two reaction energies (0.13 and 0.28 eV), whose searches probably found different products. The other 2 weren't compared. RPBE has no dispersion term, so can put a state that dispersion binds, as it does a large adsorbed molecule, far too high. The methods' agreement is therefore also counted without it. A value “on a cluster” is a hybrid's on the slab, corrected to the named method on a cluster that is cut from it, and so isn't independent of that hybrid's."], "members": [{"member": "H₂O", "note": "Its own record lists a doubt.", "r²SCAN+rVV10": -1.11, "HSE06-D3(BJ)": -1.04, "rev-vdW-DF2": -1.05, "RPBE": -0.45, "ωB97M-V on a cluster": -1.0}, {"member": "none", "note": "Its own record lists a doubt.", "r²SCAN+rVV10": -0.53, "CCSD(T) on a cluster": -0.48, "HSE06-D3(BJ)": -0.5, "rev-vdW-DF2": -0.49, "RPBE": -0.16, "ωB97M-V on a cluster": -0.49}], "agreement": {"margin": 0.03, "all methods but RPBE and ωB97M-V on a cluster and CCSD(T) on a cluster": {"on_each_member's_sign": {"agree": 2, "disagree": 0}, "on_each_pair's_order": {"agree": 1, "disagree": 0}}, "all methods": {"on_each_member's_sign": {"agree": 2, "disagree": 0}, "on_each_pair's_order": {"agree": 1, "disagree": 0}}, "HSE06-D3(BJ) against r²SCAN+rVV10": {"on_each_member's_sign": {"agree": 2, "disagree": 0}, "on_each_pair's_order": {"agree": 1, "disagree": 0}, "mean_difference": 0.05, "mean_absolute_difference_as_percent_of_the_mean_size": 6.1, "mean_absolute_difference_in_changes_between_members_as_percent_of_their_mean_size": 6.9}, "rev-vdW-DF2 against r²SCAN+rVV10": {"on_each_member's_sign": {"agree": 2, "disagree": 0}, "on_each_pair's_order": {"agree": 1, "disagree": 0}, "mean_difference": 0.05, "mean_absolute_difference_as_percent_of_the_mean_size": 6.1, "mean_absolute_difference_in_changes_between_members_as_percent_of_their_mean_size": 3.4}, "RPBE against r²SCAN+rVV10": {"on_each_member's_sign": {"agree": 2, "disagree": 0}, "on_each_pair's_order": {"agree": 1, "disagree": 0}, "mean_difference": 0.515, "mean_absolute_difference_as_percent_of_the_mean_size": 62.8, "mean_absolute_difference_in_changes_between_members_as_percent_of_their_mean_size": 50.0}, "ωB97M-V on a cluster against r²SCAN+rVV10": {"on_each_member's_sign": {"agree": 2, "disagree": 0}, "on_each_pair's_order": {"agree": 1, "disagree": 0}, "mean_difference": 0.075, "mean_absolute_difference_as_percent_of_the_mean_size": 9.1, "mean_absolute_difference_in_changes_between_members_as_percent_of_their_mean_size": 12.1}}}, {"quantity": "the reaction energy, in eV", "methods_and_checks": ["Plane-wave PAW DFT on slabs in VASP 6.6.1, with no zero-point terms. A learned potential proposed the structures, r²SCAN+rVV10 converged them, and any other method is a single point on those. Where 17 saddles from the same search were set against experiments, mostly for small molecules on silicon and metals, r²SCAN+rVV10's energy from the gas was off by 0.38 eV on average (70% of their mean size), and too low in 16. Against seven measured activation energies of eliminations from silanes, halodisilanes and germanes in the gas, r²SCAN+rVV10 with zero-point terms was off by 0.18 eV on average (8%), and missed our mark on the changes between like reactions (0.28 eV off, or about 100% of their mean size). On those molecules ωB97M-V (7%) and CCSD(T) (5%) met our marks. The highest step of one atom's removal didn't predict the measured activation energies of eight whole etches of Si and SiO₂, and missed our mark. Three of those, all by halogens or their atoms, had a stage for which no path to a stable product was found, and the other five were off by 0.8 eV on average (about 80%). These checks, and any counts of repeated searches, are from calculations in our DFT code, another code. The quickest 26 of 28 steps that were searched afresh in both codes had the same sort of outcome, though in one a search found only a part of the path. Their r²SCAN+rVV10 barriers and other energies differed by a mean 0.018 eV (under 2%), and by at most 0.05 eV but for two reaction energies (0.13 and 0.28 eV), whose searches probably found different products. The other 2 weren't compared. RPBE has no dispersion term, so can put a state that dispersion binds, as it does a large adsorbed molecule, far too high. The methods' agreement is therefore also counted without it. A value “on a cluster” is a hybrid's on the slab, corrected to the named method on a cluster that is cut from it, and so isn't independent of that hybrid's. A relay comes back unchanged, so it can't change this energy. Any differences here only show which forms of the surface and the product each case's search found."], "members": [{"member": "H₂O", "note": "Its own record lists a doubt. It's to the lowest product found, which is at another bond or site than the path. The path's own is -0.87 eV in r²SCAN+rVV10.", "r²SCAN+rVV10": -0.94, "HSE06-D3(BJ)": -0.77, "rev-vdW-DF2": -0.8, "RPBE": -0.38}, {"member": "none", "note": "Its own record lists a doubt.", "r²SCAN+rVV10": -0.94, "CCSD(T) on a cluster": -0.92, "HSE06-D3(BJ)": -0.77, "rev-vdW-DF2": -0.8, "RPBE": -0.38, "ωB97M-V on a cluster": -0.99}], "agreement": {"margin": 0.03, "all methods but RPBE and CCSD(T) on a cluster and ωB97M-V on a cluster": {"on_each_member's_sign": {"agree": 2, "disagree": 0}, "on_each_pair's_order": {"agree": 0, "disagree": 0, "too_close_to_tell": 1}}, "all methods": {"on_each_member's_sign": {"agree": 2, "disagree": 0}, "on_each_pair's_order": {"agree": 0, "disagree": 0, "too_close_to_tell": 1}}, "HSE06-D3(BJ) against r²SCAN+rVV10": {"on_each_member's_sign": {"agree": 2, "disagree": 0}, "on_each_pair's_order": {"agree": 0, "disagree": 0, "too_close_to_tell": 1}, "mean_difference": 0.17, "mean_absolute_difference_as_percent_of_the_mean_size": 18.1, "mean_absolute_difference_in_changes_between_members_as_percent_of_their_mean_size": null}, "rev-vdW-DF2 against r²SCAN+rVV10": {"on_each_member's_sign": {"agree": 2, "disagree": 0}, "on_each_pair's_order": {"agree": 0, "disagree": 0, "too_close_to_tell": 1}, "mean_difference": 0.14, "mean_absolute_difference_as_percent_of_the_mean_size": 14.9, "mean_absolute_difference_in_changes_between_members_as_percent_of_their_mean_size": null}, "RPBE against r²SCAN+rVV10": {"on_each_member's_sign": {"agree": 2, "disagree": 0}, "on_each_pair's_order": {"agree": 0, "disagree": 0, "too_close_to_tell": 1}, "mean_difference": 0.56, "mean_absolute_difference_as_percent_of_the_mean_size": 59.6, "mean_absolute_difference_in_changes_between_members_as_percent_of_their_mean_size": null}}}]}